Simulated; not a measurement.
{"material": "amorphous SiO₂/largely crystalline HfO₂ with an oxide layer of 50% Mg and 50% Sm", "family": "dipole layers between amorphous silica and largely crystalline hafnia", "design": {"dopant": "Mg", "codopant": "Sm", "share": 50}, "added_cations_1e14_per_cm2": {"Mg": 3.63, "Sm": 3.63}, "method": "Learned potentials made this structure. NEP89 quenched the two films, and PET-MAD relaxed them, and then, with every mass set to 25 u, melted the middle of the stack at 5000 K, held it at 3200 K for 4.5 ps, cooled it to 1400 K in 9 ps and then to 100 K, and relaxed it. r²SCAN in our DFT code at 500 eV (PAW, Γ point, dipole correction) then relaxed it for up to 12 steps, towards 0.12 eV/Å. Atoms tagged 0 stayed where the potentials put them, and those tagged 2 moved as one body. The undoped stacks' and crystalline oxides' values were calculated beforehand in our DFT code, with the same PAW files. A threshold shift is the vacuum step of a blank, which is the same stack with a layer of HfO₂, less this stack's. The learned potential is poor for open 4f shells, so it melted Y in place of Sm, and only the DFT relaxation tells the two apart. There Sm is trivalent, with its 4f electrons held in the core, so their levels are left out of the gap.", "check_against_measurements": "This method missed its check: for six elements, differences between mean shifts were 0.32 V off, where 0.25 was allowed and predicting no change gives 0.44. That supports a large change's direction, and not its size. The other quantities are unchecked. No measured shift was compared for Sm.", "limits": "There is no silicon channel, gate metal or fixed charge, and the layer was put at the interface by hand. The potentials have no explicit long-range electrostatics. PET-MAD's energies favour large dipoles more than r²SCAN's do, so it probably exaggerates differences between layers. The slab's free faces can set its gap. The melt's height is fixed by an assumed volume for each oxide, which the added thickness mostly repeats.", "note": "This is one small glass. Its step scatters from glass to glass by 0.6 to 1.2 V, depending on the layer, so only the mean of many is a prediction. A state's shares are as our DFT code divides it among the atoms, and another division would give other shares.", "caution": "Some of these results are doubtful; see the notes after them.", "zero_of_the_shifts": "The blank only adds HfO₂ to HfO₂, which should shift nothing, yet its vacuum step lies 0.26 ± 0.05 V from that of the stack with no layer, for an unknown cause. So the zero of these shifts is unsure by about that much, and those from the blank were mostly more negative than the measured ones.", "threshold_shift_of_all_cells_V": {"mean": -0.436, "standard_error": 0.072, "cells": 128, "mean_from_the_stack_with_no_layer": -0.172}, "r2SCAN": {"vacuum_step_hafnia_less_silica_eV": -0.434, "slab_gap_eV": 3.989, "highest_filled_state_shares": {"O": 0.96, "Si": 0.0, "Hf": 0.04, "Mg": 0.0, "Sm": 0.0}, "lowest_empty_state_shares": {"O": 0.54, "Si": 0.03, "Hf": 0.31, "Mg": 0.05, "Sm": 0.08}, "threshold_shift_V": -0.621, "largest_force_left_eV_per_angstrom": 0.086, "dopants": {"Mg": {"effective_coordination_number": 4.22, "oxygen_bond_angstrom": 1.965, "share_of_its_oxygens_on_Si": 0.39, "share_of_its_oxygens_on_Hf": 0.72}, "Sm": {"effective_coordination_number": 5.2, "oxygen_bond_angstrom": 2.317, "share_of_its_oxygens_on_Si": 0.48, "share_of_its_oxygens_on_Hf": 0.71}}, "Si_O_Si_bridges": 38, "oxygens_on_one_Si": 20, "O_O_bonds": 0}, "structure_from_the_learned_potentials": {"cell_angstrom": [10.5, 10.5, 29.0], "elements": "O Si O O O Si Si Si Si O O Si O O Si O O Si O O O Si O O O O O Si Si Si O O O O O Si O Si O Si O O O Si Si O O O Si Si O O Si O Si O O O O O O Si O O Si O O O O O O Si Hf O O Hf O Hf O Hf O O Hf O Hf O O O O O Hf Hf Hf O O Hf O O O Hf O Hf O Hf O O O O Hf Hf Hf Hf O Hf O O O Hf O O O O O Hf O Hf O O O O Hf O O O O Hf O O O O O Hf O O Mg Sm O O O Sm O Sm Mg O Sm O O O Mg O Mg O", "tags": "000101101000011110101101111000110100010111000001100111101000011001010111222211211122221111112221221122221111221112222112212122111112211121222211111111111111111111", "positions_angstrom": [[9.705, 2.914, 5.478], [5.353, 4.503, 6.889], [2.316, 9.972, 6.003], [6.135, 3.513, 10.772], [0.91, 6.389, 7.819], [9.127, 6.142, 12.319], [6.219, 9.192, 11.253], [0.956, 6.766, 6.22], [2.208, 2.124, 16.233], [6.154, 0.969, 8.085], [7.594, 1.298, 5.916], [10.492, 2.656, 8.629], [0.578, 3.699, 7.533], [7.423, 8.529, 10.357], [4.776, 2.694, 11.223], [1.956, 5.358, 12.652], [5.218, 9.596, 14.754], [9.18, 1.547, 6.255], [5.212, 9.878, 10.142], [6.654, 5.392, 6.51], [1.155, 2.962, 11.824], [4.622, 5.735, 16.318], [1.204, 1.643, 9.007], [3.606, 5.459, 15.012], [7.731, 6.314, 13.124], [4.91, 2.027, 12.675], [9.343, 1.965, 12.453], [7.882, 5.614, 7.515], [3.874, 9.891, 6.54], [2.011, 6.292, 9.005], [1.851, 7.28, 10.255], [6.445, 6.077, 10.29], [5.508, 2.968, 6.372], [7.95, 0.954, 14.568], [10.183, 0.298, 5.905], [0.75, 9.684, 6.468], [4.953, 0.424, 5.837], [7.76, 7.074, 9.834], [9.308, 1.839, 7.854], [2.101, 4.344, 11.396], [2.292, 10.138, 10.365], [3.65, 3.838, 11.538], [0.666, 5.363, 5.396], [6.073, 1.426, 6.519], [3.725, 6.947, 6.702], [9.153, 5.271, 6.671], [5.13, 4.514, 8.51], [1.936, 4.813, 9.83], [10.349, 2.062, 11.182], [10.303, 4.247, 6.212], [4.221, 5.457, 6.245], [9.84, 3.1, 10.037], [1.07, 0.097, 9.485], [10.045, 7.337, 12.97], [6.323, 4.578, 9.601], [3.804, 10.355, 8.104], [10.412, 0.513, 10.654], [2.442, 7.147, 5.766], [4.506, 8.368, 6.465], [0.769, 9.697, 8.102], [0.193, 8.203, 6.003], [9.618, 8.464, 14.075], [6.797, 10.215, 12.278], [7.91, 7.113, 8.166], [4.909, 0.551, 9.054], [0.776, 2.601, 16.99], [7.689, 4.542, 8.736], [4.388, 1.813, 9.928], [3.37, 6.848, 8.298], [5.247, 7.992, 11.849], [8.971, 6.421, 10.7], [9.29, 0.871, 13.682], [0.855, 6.589, 23.165], [0.846, 2.587, 21.597], [0.854, 5.112, 21.781], [4.352, 1.335, 23.177], [6.882, 0.264, 17.1], [1.952, 6.642, 14.456], [2.604, 5.438, 23.597], [0.734, 9.795, 19.038], [10.447, 1.512, 14.634], [8.295, 8.458, 15.083], [6.102, 3.998, 22.071], [6.104, 0.186, 23.604], [0.851, 1.332, 23.177], [7.85, 10.365, 21.783], [0.723, 7.864, 18.169], [2.661, 8.45, 13.598], [2.394, 0.49, 16.042], [9.825, 10.033, 17.454], [7.92, 9.929, 18.956], [4.421, 9.973, 19.078], [7.853, 6.588, 23.168], [4.349, 7.836, 21.59], [0.852, 10.367, 21.776], [0.962, 3.115, 19.234], [2.601, 2.628, 23.551], [7.848, 2.588, 21.591], [0.891, 4.918, 18.219], [9.63, 7.899, 16.922], [6.105, 7.878, 23.545], [7.852, 1.336, 23.175], [4.354, 10.363, 21.788], [2.602, 3.996, 22.075], [8.581, 1.297, 19.024], [0.769, 5.174, 15.092], [3.995, 5.845, 17.773], [2.301, 2.878, 14.728], [6.102, 9.25, 22.073], [9.602, 9.252, 22.061], [5.578, 2.207, 17.02], [4.394, 3.501, 14.256], [7.76, 8.327, 17.729], [4.353, 6.583, 23.172], [2.596, 7.881, 23.542], [9.595, 2.632, 23.553], [7.848, 7.838, 21.582], [3.316, 9.331, 15.394], [4.876, 1.373, 18.797], [9.604, 5.443, 23.595], [4.352, 5.112, 21.782], [2.708, 7.604, 16.066], [9.603, 7.883, 23.532], [6.446, 8.862, 16.18], [4.349, 2.584, 21.592], [2.601, 9.249, 22.067], [6.068, 3.801, 19.911], [2.619, 3.987, 19.928], [8.932, 6.079, 16.601], [5.816, 6.836, 15.944], [7.842, 3.051, 19.486], [9.604, 0.188, 23.593], [6.103, 5.436, 23.596], [0.273, 8.116, 15.195], [4.598, 9.213, 17.267], [0.248, 3.571, 13.998], [2.598, 0.186, 23.596], [9.557, 9.334, 19.969], [7.852, 5.115, 21.78], [0.855, 7.837, 21.579], [6.1, 2.629, 23.546], [9.601, 4.0, 22.076], [6.15, 9.475, 19.862], [9.142, 3.649, 15.304], [6.094, 0.689, 13.736], [7.469, 5.174, 15.125], [5.294, 1.901, 15.123], [5.738, 4.68, 13.512], [9.709, 9.862, 13.291], [3.08, 8.528, 11.381], [9.727, 4.706, 12.677], [9.022, 1.54, 16.511], [10.292, 4.681, 16.679], [7.409, 3.001, 17.465], [2.241, 6.342, 18.867], [9.624, 3.811, 19.876], [1.349, 1.159, 19.107], [3.497, 2.688, 17.081], [4.294, 3.04, 19.685], [2.656, 9.229, 19.736], [5.964, 6.217, 12.336], [5.477, 4.272, 16.125]]}, "structure_after_r2SCAN": {"cell_angstrom": [10.5, 10.5, 29.0], "elements": "O Si O O O Si Si Si Si O O Si O O Si O O Si O O O Si O O O O O Si Si Si O O O O O Si O Si O Si O O O Si Si O O O Si Si O O Si O Si O O O O O O Si O O Si O O O O O O Si Hf O O Hf O Hf O Hf O O Hf O Hf O O O O O Hf Hf Hf O O Hf O O O Hf O Hf O Hf O O O O Hf Hf Hf Hf O Hf O O O Hf O O O O O Hf O Hf O O O O Hf O O O O Hf O O O O O Hf O O Mg Sm O O O Sm O Sm Mg O Sm O O O Mg O Mg O", "tags": "000101101000011110101101111000110100010111000001100111101000011001010111222211211122221111112221221122221111221112222112212122111112211121222211111111111111111111", "positions_angstrom": [[9.705, 2.914, 5.478], [5.353, 4.503, 6.889], [2.316, 9.972, 6.003], [6.16, 3.524, 10.761], [0.91, 6.389, 7.819], [9.182, 6.156, 12.249], [6.303, 9.26, 11.225], [0.956, 6.766, 6.22], [2.224, 2.205, 16.165], [6.154, 0.969, 8.085], [7.594, 1.298, 5.916], [10.492, 2.656, 8.629], [0.578, 3.699, 7.533], [7.492, 8.573, 10.331], [4.777, 2.736, 11.193], [1.991, 5.316, 12.63], [5.226, 9.694, 14.649], [9.18, 1.547, 6.255], [5.227, 9.849, 10.109], [6.654, 5.392, 6.51], [1.177, 2.938, 11.764], [4.594, 5.842, 16.294], [1.204, 1.643, 9.007], [3.585, 5.555, 14.991], [7.785, 6.291, 13.051], [4.851, 2.099, 12.656], [9.274, 1.994, 12.347], [7.882, 5.614, 7.515], [3.874, 9.891, 6.54], [2.011, 6.292, 9.005], [1.827, 7.281, 10.242], [6.45, 6.113, 10.26], [5.508, 2.968, 6.372], [7.966, 0.99, 14.477], [10.183, 0.298, 5.905], [0.75, 9.684, 6.468], [4.953, 0.424, 5.837], [7.781, 7.104, 9.816], [9.308, 1.839, 7.854], [2.098, 4.337, 11.344], [2.3, 10.207, 10.346], [3.661, 3.895, 11.37], [0.666, 5.363, 5.396], [6.073, 1.426, 6.519], [3.725, 6.947, 6.702], [9.153, 5.271, 6.671], [5.13, 4.514, 8.51], [1.885, 4.818, 9.79], [10.342, 2.072, 11.143], [10.303, 4.247, 6.212], [4.221, 5.457, 6.245], [9.838, 3.127, 10.013], [1.053, 0.102, 9.479], [10.069, 7.376, 12.894], [6.328, 4.597, 9.598], [3.804, 10.355, 8.104], [10.379, 0.515, 10.612], [2.442, 7.147, 5.766], [4.506, 8.368, 6.465], [0.769, 9.697, 8.102], [0.193, 8.203, 6.003], [9.618, 8.505, 13.99], [6.839, 10.38, 12.164], [7.91, 7.113, 8.166], [4.909, 0.551, 9.054], [0.801, 2.714, 16.882], [7.689, 4.542, 8.736], [4.407, 1.804, 9.927], [3.37, 6.848, 8.298], [5.4, 8.059, 11.888], [9.003, 6.439, 10.638], [9.297, 0.918, 13.58], [0.817, 6.657, 23.007], [0.808, 2.655, 21.438], [0.816, 5.18, 21.623], [4.315, 1.403, 23.019], [6.852, 0.366, 17.007], [1.962, 6.739, 14.416], [2.566, 5.506, 23.439], [0.705, 9.886, 18.93], [10.488, 1.581, 14.475], [8.278, 8.485, 14.968], [6.064, 4.066, 21.913], [6.067, 0.254, 23.445], [0.813, 1.4, 23.018], [7.813, 10.433, 21.624], [0.689, 7.961, 18.085], [2.683, 8.524, 13.547], [2.393, 0.577, 15.968], [9.809, 10.107, 17.369], [7.868, 10.019, 18.859], [4.378, 10.023, 18.982], [7.815, 6.656, 23.009], [4.311, 7.904, 21.431], [0.815, 10.435, 21.617], [0.947, 3.198, 19.116], [2.563, 2.696, 23.393], [7.81, 2.656, 21.433], [0.9, 5.01, 18.167], [9.616, 7.978, 16.846], [6.067, 7.946, 23.386], [7.814, 1.404, 23.017], [4.316, 10.431, 21.63], [2.565, 4.064, 21.917], [8.491, 1.401, 18.923], [0.781, 5.279, 15.023], [3.989, 5.977, 17.75], [2.318, 2.952, 14.659], [6.064, 9.318, 21.914], [9.564, 9.32, 21.903], [5.606, 2.246, 16.959], [4.374, 3.6, 14.264], [7.738, 8.43, 17.618], [4.315, 6.651, 23.014], [2.558, 7.949, 23.384], [9.557, 2.7, 23.395], [7.81, 7.906, 21.424], [3.329, 9.429, 15.32], [4.852, 1.403, 18.705], [9.566, 5.511, 23.437], [4.314, 5.18, 21.624], [2.704, 7.717, 16.002], [9.565, 7.951, 23.374], [6.435, 8.936, 16.074], [4.311, 2.652, 21.434], [2.563, 9.317, 21.909], [6.017, 3.866, 19.752], [2.605, 4.033, 19.809], [8.96, 6.147, 16.604], [5.779, 6.942, 15.896], [7.813, 3.182, 19.34], [9.566, 0.256, 23.435], [6.065, 5.504, 23.437], [0.265, 8.178, 15.12], [4.588, 9.311, 17.159], [0.319, 3.653, 13.929], [2.56, 0.254, 23.438], [9.513, 9.433, 19.838], [7.814, 5.183, 21.622], [0.817, 7.905, 21.42], [6.062, 2.697, 23.388], [9.563, 4.068, 21.918], [6.105, 9.514, 19.73], [9.221, 3.728, 15.216], [6.102, 0.792, 13.659], [7.474, 5.192, 15.128], [5.346, 2.0, 15.066], [5.666, 4.752, 13.432], [9.73, 9.905, 13.218], [3.18, 8.552, 11.319], [9.821, 4.734, 12.559], [9.048, 1.625, 16.43], [10.342, 4.78, 16.614], [7.408, 3.149, 17.313], [2.24, 6.488, 18.974], [9.602, 3.893, 19.73], [1.367, 1.235, 18.943], [3.516, 2.763, 16.995], [4.257, 3.092, 19.528], [2.615, 9.259, 19.613], [6.017, 6.266, 12.308], [5.42, 4.37, 16.094]]}, "notes_on_the_results": {"known_limit": "Where our DFT code holds a lanthanide's 4f shell in the core, it uses pslibrary's PAW files with an added f projector. That projector was set by agreement with VASP, so a repeat in VASP isn't wholly independent. "}, "run_times": ["melt and quench of 2 cells with the learned potential PET-MAD, 64 runs (162 atoms): 2,073 to 5,385 s each on 4 vCPUs (AMD EPYC, Intel Xeon).", "r²SCAN relaxation in our DFT code, 128 runs (162 atoms): 126 to 837 s each on 16 vCPUs (AMD EPYC, Intel Xeon).", "HSE06 single point in our DFT code, 4 runs (162 atoms): 454 to 574 s each on 16 vCPUs (AMD EPYC)."]}